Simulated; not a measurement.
{"formula": "PdAuSe2", "space_group": "R-3m", "property": "Mössbauer parameters", "of": {"nucleus": "197Au"}, "method": {"name": "r²SCAN", "program": "dft", "known_error": "Those of linear gold(I) were 11 to 38% too small, and those of square-planar gold(III) up to 1.9 mm/s off, most of all where the measured one is near zero."}, "notes": ["Spin–orbit coupling is left out, which can move the gradients at and beside Au. In our tests it moved some heavy elements' by next to nothing, and Bi's in Bi₂Se₃ by over half.", "The line was fitted to shifts from −1.47 to +2.45 mm/s, so one outside that range may be further off."], "values": {"sites": {"Au": {"isomer_shift_mm_per_s": null, "quadrupole_splitting_mm_per_s": -3.82, "Vzz_1e21_V_per_m2": -36.0, "asymmetry": 0, "Vzz_axis": "along c (towards a neighbouring Se)"}}}, "structure": {"cell": {"a": 3.801, "c": 22.231}, "sites": [["Pd", "3a", 0, 0, 0], ["Au", "3b", 0, 0, 0.5], ["Se", "6c", 0, 0, 0.3916]], "relaxed_in": "r²SCAN", "starting_structure": "a calculated one from the Alexandria database"}, "ground_state": {"method": "r²SCAN", "program": "dft", "energy_above_hull_meV_per_atom": 86, "magnetic_order": "none"}, "notes_on_the_results": {"notes": ["The parameters are for atoms at rest. Velocities are for the γ ray of 77.3 keV. The splitting has the sign of eQVzz, for the ground level's tabulated quadrupole moment Q of +547 mb (Stone, IAEA, INDC(NDS)-0833, 2021).", "At Au the isomer shift comes out as +2.77 mm/s.", "By Löwdin's projections in the DFT code, Au's d orbitals hold 9.69 electrons, and dxy + dx²−y² − (dxz + dyz)/2 − dz² is +0.23, with z along the axis of Vzz. These counts move charge from anions to cations, so they compare only between sites with like neighbours, and to about 0.03 electron. A positive imbalance makes Vzz more positive, but uneven p orbitals, which aren't counted, often outweigh it.", "The isomer shift is against a source in Pt, from the density at the nucleus by a straight line that is fitted to the measured shifts of 12 sites. It misses those by nearly a fifth of their range, so the shift isn't given as a value."]}, "run_times": {"this_property": ["r²SCAN single point with electric field gradients (4 atoms, 10,800 k-points): 2.6 min on 4 vCPUs (Intel Xeon).", "r²SCAN single point with electric field gradients on a coarser k-mesh as a check (4 atoms, 4,624 k-points): 2.5 min on 4 vCPUs (Intel Xeon).", "r²SCAN single point (4 atoms, 2,700 k-points): 32 s on 4 vCPUs (Intel Xeon).", "Together these used 22 vCPU-minutes."]}}